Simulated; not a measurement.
{"material": "amorphous Y₇₂Al₁₅Hf₁₃ oxide", "family": "amorphous high-κ oxides", "design": {"base": "Y", "second": "Al", "second_percent": 15, "third": "Hf", "third_percent": 13, "fourth": null, "fourth_percent": 0, "nitrogen": 0}, "nominal_atomic_percent": {"Al": 5.85, "Hf": 5.07, "O": 61.01, "Y": 28.07}, "method": "One cell of this glass, which learned potentials quenched from the melt and DFT then relaxed. One cell's values scatter about the glass's. Springs kept the hot anions from pairing. So fast a quench leaves more disorder than a real glass has, and the composition may really crystallise or unmix. VASP then calculated the cells in r²SCAN+rVV10 at one k-point, without spin. A cell counts as relaxed if no force is over 0.15 eV/Å. A learned potential proposes how the ions follow a strain or a field, and directions in which it slides are pinned. That can leave one cell's modulus a fifth too high. The moduli are Voigt's averages, an upper bound. Neighbours are counted within 1.32 times the cation's usual distance to its three nearest anions, and their means are over the cations. The mean bond length averages each kind of bond's median. The formation energy is from the elements' crystals and molecules, whose runs had their own cutoff and k-meshes, with no correction. The electrons' responses are plain r²SCAN's. The spectrum is of independent electrons on a finer mesh, with the empty bands raised by HSE06's shift. Tauc's line is fitted where α is 30,000 to 200,000 per cm, and no gap is given where it ends well below the cells' lowest transitions. The index is at 633 nm, from ε∞ in a finite field, with that spectrum's dispersion.", "check_against_measurements": {"summary": "Against measurements on dense films and bulk glasses of oxides and oxynitrides, this method's mean error, and its root-mean-square error in a change, were: density 1% low and 5% (45 cases); Young's modulus 18% low and 21% (29 cases); index 1% high and 3% (34 cases); dielectric constant κ 3% low and 37% (76 cases); Tauc gap 13% low and 23% (31 cases, and 1 with no value). Over amorphous materials of all sorts, they were 1% high and 2% for 50 bond lengths, and 1% high and 13% for 53 coordination numbers. No formation energy or thermal conductivity was compared.", "properties": {"density": {"bar": "met", "least_change_taken_as_resolved": "12%"}, "Young's modulus": {"bar": "missed, with an error in a change of 21% (23% among films), against a bar of 11% and 64% for predicting no change", "least_change_taken_as_resolved": "26%"}, "refractive index": {"bar": "missed, with an error in a change of 4.1% among films, against a bar of 3.5% and 19% for predicting no change", "least_change_taken_as_resolved": "7%"}, "dielectric constant κ": {"bar": "missed, with an error in a change of 37% (45% among films), against a bar of 15% and 90% for predicting no change", "least_change_taken_as_resolved": "57%"}, "Tauc gap": {"bar": "missed, with an error in a change of 23%, against a bar of 9% and 39% for predicting no change", "least_change_taken_as_resolved": "26%"}, "mean bond length": {"bar": "missed, with an error in a change of 2.7% among films, against a bar of 2% and 22% for predicting no change", "least_change_taken_as_resolved": "4%"}, "mean coordination number": {"bar": "missed, with an error in a change of 13% (15% among films), against a bar of 10% and 69% for predicting no change", "least_change_taken_as_resolved": "17%"}}}, "atoms_in_the_cell": {"Al": 5, "Hf": 5, "O": 61, "Y": 29}, "density_g_per_cm3": 5.83, "youngs_modulus_gpa": 144.322, "mean_coordination": 6.436, "mean_bond_length_angstrom": 2.228, "formation_energy_ev_per_atom": -3.776, "bulk_modulus_gpa": 115.446, "shear_modulus_gpa": 55.868, "failures": [], "structure_from_the_learned_potential": {"cubic_cell_side_angstrom": 10.961, "positions_angstrom": {"Al": [[3.854, 4.319, 6.51], [10.767, 6.07, 10.185], [2.763, 2.306, 2.036], [1.69, 4.278, 4.863], [4.562, 6.554, 4.902]], "Hf": [[10.864, 9.493, 10.214], [7.18, 4.72, 6.536], [10.766, 10.42, 2.552], [6.11, 2.385, 8.454], [8.432, 1.767, 1.283]], "O": [[0.176, 7.688, 5.94], [5.7, 0.353, 4.851], [6.951, 3.701, 4.8], [10.538, 0.362, 4.338], [4.989, 3.49, 9.878], [1.477, 10.683, 9.631], [5.265, 6.065, 3.337], [8.449, 9.623, 5.676], [3.357, 5.331, 7.878], [8.862, 0.15, 2.373], [0.865, 5.569, 3.73], [8.983, 3.022, 2.907], [7.057, 4.302, 8.509], [1.093, 1.126, 2.047], [9.119, 3.993, 6.481], [2.539, 3.006, 5.999], [5.026, 0.823, 9.146], [10.268, 8.523, 3.097], [8.159, 6.53, 6.498], [7.603, 1.888, 9.865], [5.165, 3.122, 6.759], [7.265, 8.531, 2.668], [3.032, 7.989, 8.696], [5.695, 8.164, 5.362], [2.043, 3.362, 3.311], [3.429, 5.025, 4.836], [2.131, 2.328, 8.835], [0.879, 5.04, 9.222], [10.34, 1.168, 6.772], [0.975, 5.069, 6.379], [6.637, 1.917, 2.616], [8.667, 6.01, 3.598], [9.961, 0.257, 10.825], [4.63, 9.833, 7.261], [2.878, 7.333, 2.21], [6.561, 0.159, 0.741], [0.65, 7.555, 9.758], [10.468, 5.746, 0.925], [3.166, 7.633, 5.419], [1.744, 9.893, 3.689], [0.078, 3.207, 4.814], [2.084, 10.852, 6.242], [9.144, 8.434, 10.697], [3.964, 5.883, 0.161], [7.448, 1.511, 7.113], [9.2, 5.942, 9.391], [7.291, 3.685, 0.665], [6.944, 6.339, 1.107], [6.259, 7.446, 9.165], [10.132, 9.541, 8.268], [3.441, 1.131, 3.419], [3.389, 1.271, 0.691], [4.677, 9.564, 2.975], [5.364, 5.729, 6.288], [10.296, 2.487, 9.066], [1.939, 3.581, 0.835], [7.477, 9.921, 8.563], [4.284, 9.064, 0.3], [1.049, 9.344, 1.008], [10.013, 2.84, 0.614], [4.457, 3.346, 2.214]], "Y": [[2.88, 4.175, 9.793], [8.869, 3.824, 9.9], [5.298, 7.729, 1.92], [1.536, 6.764, 7.648], [2.991, 10.369, 1.813], [10.942, 3.954, 2.294], [5.138, 2.372, 4.302], [10.684, 9.944, 6.118], [6.051, 5.473, 10.313], [6.662, 10.626, 2.903], [10.097, 5.678, 5.378], [1.551, 1.34, 4.582], [5.909, 9.96, 10.024], [2.645, 7.733, 10.844], [6.661, 10.475, 6.601], [8.932, 7.349, 1.621], [9.113, 2.196, 5.095], [3.835, 9.807, 5.046], [4.764, 7.598, 7.555], [5.431, 2.1, 0.601], [1.355, 7.726, 3.829], [8.447, 7.878, 8.609], [9.083, 0.694, 8.588], [3.245, 5.147, 2.376], [0.817, 1.684, 10.653], [2.969, 0.268, 8.221], [7.744, 7.844, 4.702], [7.185, 4.552, 2.72], [0.527, 3.1, 7.387]]}}, "structure_relaxed_by_dft": {"cubic_cell_side_angstrom": 10.928, "positions_angstrom": {"Al": [[3.851, 4.316, 6.497], [10.722, 6.037, 10.168], [2.775, 2.309, 2.03], [1.704, 4.271, 4.849], [4.573, 6.55, 4.895]], "Hf": [[10.811, 9.455, 10.227], [7.18, 4.696, 6.516], [10.672, 10.459, 2.457], [6.093, 2.358, 8.405], [8.407, 1.759, 1.292]], "O": [[0.143, 7.655, 5.888], [5.648, 0.372, 4.854], [6.962, 3.689, 4.781], [10.525, 0.375, 4.297], [4.975, 3.469, 9.821], [1.403, 10.677, 9.617], [5.272, 6.059, 3.335], [8.438, 9.613, 5.67], [3.352, 5.342, 7.863], [8.756, 0.244, 2.555], [0.9, 5.559, 3.713], [8.955, 3.043, 2.882], [7.038, 4.266, 8.479], [1.109, 1.147, 2.062], [9.106, 3.94, 6.519], [2.537, 2.998, 5.986], [5.027, 0.803, 9.126], [10.195, 8.557, 3.042], [8.157, 6.497, 6.466], [7.604, 1.848, 9.778], [5.154, 3.105, 6.721], [7.24, 8.52, 2.645], [2.977, 7.984, 8.676], [5.717, 8.153, 5.369], [2.056, 3.354, 3.306], [3.447, 5.005, 4.824], [2.149, 2.32, 8.812], [0.826, 4.991, 9.186], [10.308, 1.17, 6.702], [0.989, 5.052, 6.361], [6.589, 1.945, 2.615], [8.662, 5.998, 3.565], [10.004, 0.183, 0.255], [4.579, 9.785, 7.252], [2.885, 7.327, 2.206], [6.593, 0.179, 0.739], [0.602, 7.534, 9.727], [10.503, 5.78, 0.958], [3.161, 7.602, 5.41], [1.743, 9.878, 3.689], [0.064, 3.229, 4.785], [2.063, 10.828, 6.238], [9.056, 8.455, 10.652], [3.961, 5.867, 0.16], [7.421, 1.477, 7.044], [9.121, 5.923, 9.441], [7.281, 3.645, 0.628], [6.931, 6.3, 1.109], [6.247, 7.425, 9.138], [10.111, 9.535, 8.258], [3.45, 1.13, 3.392], [3.362, 1.267, 0.668], [4.65, 9.518, 2.976], [5.363, 5.711, 6.285], [10.296, 2.358, 9.05], [1.931, 3.578, 0.83], [7.454, 9.884, 8.512], [4.267, 9.05, 0.288], [1.074, 9.251, 1.009], [9.983, 2.846, 0.591], [4.438, 3.349, 2.173]], "Y": [[2.873, 4.173, 9.759], [8.87, 3.759, 9.81], [5.287, 7.703, 1.896], [1.502, 6.765, 7.601], [2.978, 10.33, 1.813], [10.918, 3.95, 2.278], [5.102, 2.394, 4.3], [10.677, 9.915, 6.058], [6.061, 5.441, 10.269], [6.612, 10.617, 2.92], [10.071, 5.604, 5.342], [1.547, 1.346, 4.55], [5.921, 9.914, 10.005], [2.62, 7.705, 10.823], [6.599, 10.386, 6.559], [8.893, 7.323, 1.593], [9.06, 2.147, 5.027], [3.785, 9.774, 5.035], [4.72, 7.557, 7.554], [5.407, 2.088, 0.581], [1.299, 7.728, 3.745], [8.43, 7.855, 8.557], [9.033, 0.667, 8.45], [3.233, 5.145, 2.376], [0.841, 1.687, 10.658], [2.945, 0.249, 8.225], [7.774, 7.834, 4.662], [7.158, 4.531, 2.694], [0.525, 3.067, 7.362]]}}, "run_times": ["melt and quench on the learned potential PET-MAD-S 1.6 (with VASP's single points, to correct its pressure), 6 runs (100 atoms): 7,489 to 11,752 s each on 4 vCPUs (AMD EPYC).", "r²SCAN+rVV10 relaxation in VASP, 6 runs (100 atoms): 315 to 919 s each on 16 vCPUs (AMD EPYC, Intel Xeon).", "r²SCAN response to a field in VASP, 4 runs (100 atoms): 1,059 to 1,714 s each on 16 vCPUs (AMD EPYC, Intel Xeon).", "r²SCAN+rVV10 force constants in VASP, 4 runs (100 atoms): 567 to 817 s each on 16 vCPUs (AMD EPYC).", "r²SCAN+rVV10 elastic constants in VASP, 6 runs (100 atoms): 788 to 1,195 s each on 16 vCPUs (AMD EPYC, Intel Xeon).", "HSE06 levels in VASP, 4 runs (100 atoms): 265 to 372 s each on 16 vCPUs (AMD EPYC, Intel Xeon).", "r²SCAN optical spectrum in VASP, 4 runs (100 atoms): 587 to 927 s each on 16 vCPUs (AMD EPYC, Intel Xeon)."]}